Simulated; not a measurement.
{"formula": "ScMgCu4In2", "space_group": "P4/mmm", "property": "Bader charges", "method": {"name": "r²SCAN, with Bader's analysis of the density", "program": "our DFT code", "known_error": "In our tests on over 100 crystals, our DFT code's and VASP's mean charges of an element differed by 0.01 e in the median, and by about 0.3 e at most, in perchlorates, where our DFT code's match a calculation with all the electrons."}, "notes": ["Sites are numbered by element in the order of the structure's list, and are given only where an element's atoms differ by 0.05 e or more.", "A Bader charge is not an oxidation state: in a salt it's usually smaller, and in an alloy it also counts how the atoms share the space.", "Our own script averages the atoms' charges, and gives any maximum of the density on a bond between two like atoms of a non-metal or metalloid to those atoms.", "Electrons between the atoms, as in an electride, count as an atom's unless the density has a maximum there."], "structure": {"cell": {"a": 4.488, "c": 6.327}, "sites": [["Sc", "1a", 0, 0, 0], ["Mg", "1d", 0.5, 0.5, 0.5], ["Cu", "4i", 0, 0.5, 0.2504], ["In", "1b", 0, 0, 0.5], ["In", "1c", 0.5, 0.5, 0]], "relaxed_in": "r²SCAN", "starting_structure": "a calculated one from the Open Quantum Materials Database"}, "values": {"mean_charges_e": {"Sc": 1.5, "Mg": 1.6, "Cu": -0.68, "In": -0.2}, "charges_of_unlike_sites_e": {"In1": -0.25, "In2": -0.14}, "mean_basin_volumes_Å3": {"Sc": 10.9, "Mg": 5.8, "Cu": 17.4, "In": 20.6}}, "ground_state": {"method": "r²SCAN", "program": "our DFT code", "energy_above_hull_meV_per_atom": 61, "magnetic_order": "none"}, "run_times": {"this_property": ["Our DFT code, r²SCAN single point with Bader charges (8 atoms, 720 k-points): 28 s on 4 vCPUs (AMD EPYC)."]}}